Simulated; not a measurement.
{"formula": "Ga8As7P", "space_group": "F-43m", "property": "point defect", "of": {"defect": "As vacancy", "site": ["As", "4a", 0, 0, 0]}, "method": {"name": "r²SCAN supercell at one k-point, searched from several starting structures in PBEsol, corrected for its size, and set against HSE06's band edges", "program": "VASP 6.6.1, with our DFT code for the band edges and the permittivity, and pydefect 0.10.1 for the correction", "known_error": "Seven anion vacancies' levels were 0.6 eV from measured ones on average; formation energies were 0.5 eV off for Schottky and Frenkel pairs, nearly all in halides, and a like calculation of neutral oxygen vacancies was 0.8 eV off."}, "notes": ["The remaining notes are on the crystal's structure and ground state.", "The gap in r²SCAN is typically 20 to 30% too narrow, by our tests."], "caution": "Some of these results are doubtful; see the notes after them.", "structure": {"cell": {"a": 11.278}, "sites": [["Ga", "16e", 0.1251, 0.1251, 0.1251], ["Ga", "16e", 0.6227, 0.6227, 0.6227], ["As", "4a", 0, 0, 0], ["As", "24g", -0.0001, 0.25, 0.25], ["P", "4b", 0.5, 0.5, 0.5]], "relaxed_in": "r²SCAN", "starting_structure": "an ordered model of a disordered alloy, made by putting other elements into a structure from the Materials Project or the Crystallography Open Database and relaxing it with the learned potential PET-OMat"}, "values": {"host_band_gap_eV": 1.49, "stable_charges": [1, 0], "further_charges_may_be_stable": true, "transition_levels": [{"charges": "+1/0", "above_valence_band_eV": 1.48, "below_conduction_band_eV": 0.01, "kind": "shallow donor"}], "formation_energy_with_fermi_level_at_valence_band_top_eV": {"+3": 2.03, "+2": 2.08, "+1": 1.91, "0": 3.4}, "formation_energy_with_fermi_level_in_mid_gap_eV": 2.66, "growth_for_these_energies": {"favours_the_defect": "most", "chemical_potentials_from_elements_at_0_K_eV": {"As": -0.91}, "in_equilibrium_with": ["elemental Ga", "solid GaP from the Materials Project"]}, "opposite_growth": {"chemical_potentials_from_elements_at_0_K_eV": {"As": 0.0}, "in_equilibrium_with": ["elemental As"], "adds_to_formation_energy_eV": 0.91}}, "ground_state": {"method": "r²SCAN", "program": "our DFT code", "energy_above_hull_meV_per_atom": 3, "magnetic_order": "none"}, "notes_on_the_results": {"notes": ["Charges from +3 to +1 were calculated, in a supercell of 64 atoms whose images lie 11.3 Å apart. There, at one mean-value k-point, away from Γ, VASP relaxed eight defect structures with PBEsol, and then, with r²SCAN, the best at each charge that the defect held. A relaxation stops, often at its first step in the second functional, once it is predicted to gain under 4 meV more in the first or 8 meV in the second, and that gain is counted. One that runs out of steps may have up to 50 meV left. The size correction (after Kumagai and Oba) uses a static permittivity of 13.2. Of two sites it is on the one that is lowest at a charge of +3, by 0.35 eV in PBEsol. Its other charges were started only there, and on another site its levels may differ.", "Aligned by the mean electrostatic potential, HSE06's valence-band top lies 0.17 eV below r²SCAN's, and its conduction-band bottom 0.24 eV above r²SCAN's, whose gap is 1.08 eV with the supercell's settings. Unless it is said below, a deep level stays put while those edges move, so its depth changes by that edge's shift.", "The level (+1/0) is shallow: no supercell had that charge, and a hydrogen-like model with a calculated band mass of 0.085 free-electron masses binds it by under 0.01 eV.", "At a charge of +1, its 4 nearest Ga (at first 2.44 Å away) move by up to 0.5 Å outwards and 0.4 Å inwards.", "At a charge of +3 it or the atoms near it can rearrange, but the best such structure that was found misses being stable by 0.12 eV where it comes nearest: its 4 nearest Ga (at first 2.44 Å away) move about 0.5 Å outwards.", "These energies put the crystal 3 meV per atom above its competing phases of other formulas, which is within the functional's error, so it is taken as level with them, which narrows the chemical potentials' range or fixes them.", "No run was made at a charge of 0, so a deeper state there isn't ruled out. No run was made at a negative charge, since the search stops where PBEsol shows no level of the defect's own for more electrons, so such a state isn't ruled out.", "A separate search, for the crystal's doping limits, found this defect lower, with a formation energy at the valence-band top of 3.42 eV at a charge of −1, 4.49 eV at −2 and 5.49 eV at −3, though perhaps on another site. So a stable charge or a level may be missing or wrong here."]}, "run_times": {"this_property": ["Our DFT code, r²SCAN single point (16 atoms, 3×3×3 k-mesh): 8 s on 4 vCPUs (AMD EPYC).", "Our DFT code, HSE06 single point (16 atoms, 4×4×4 k-mesh): 50 s on 16 vCPUs (AMD EPYC).", "Our DFT code, r²SCAN single point with band energies (16 atoms, 4×4×4 k-mesh, bands at 4 k-points): 12 s on 4 vCPUs (AMD EPYC).", "Our DFT code, r²SCAN DFPT Γ-point phonons, permittivity and Born charges with their ground state (16 atoms, 4×4×4 k-mesh, 7×7×7 k-mesh for the density and further k-points of its own for the field's response): 97 s on 16 vCPUs (AMD EPYC).", "pydefect, finite-size charge corrections, 11 runs: 2 s each on 4 vCPUs (Intel Xeon), summing to 22 s.", "Its runs, timed or not, include those on the perfect crystal, and any on an element, but not those behind its hull of competing phases."]}}